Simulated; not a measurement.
{"formula": "In2Ir2O7", "space_group": "Fd-3m", "property": "shifts of the vibrations at Γ with pressure", "method": {"name": "harmonic modes at Γ, from force constants by displacements in r²SCAN, in cells with 2% less and more volume, with the shape and atoms relaxed, in the same magnetic order", "program": "The DFT code, with our own scripts for the modes and their slopes", "known_error": "In our only test on a metal, Sb, the slope was nearly twice the measured one, while in 14 insulators without moments, half of 62 measured slopes, all under 10 cm⁻¹ per GPa, were met within 0.4."}, "notes": ["A Grüneisen parameter is −d ln ν/d ln V, and a slope is that times the frequency over the bulk modulus, both at zero pressure and 0 K.", "In our tests, two codes' Grüneisen parameters differed by up to 0.15 for lines above 170 cm⁻¹, and mostly by up to 0.4 for those from 90 to 150, and none under 90 was compared. For a line near 90 cm⁻¹ that pressure softens fast, they were −5.9 and −4.4.", "In our tests on 20 non-magnetic metals in r²SCAN, 1.5 times the k-points along each axis changed the highest line's Grüneisen parameter by 3% or less in 18, and by 10 and 14% in the other two.", "The k-points can move a metal's low modes far: in our tests a denser mesh raised one by half in one metal, and made a large imaginary one real in another.", "The values leave out spin–orbit coupling.", "The remaining notes are on the crystal's structure and ground state.", "Without a U, r²SCAN can turn an insulating oxide or halide with moments into a metal.", "The magnetic orders were compared without spin–orbit coupling, which is strong on Ir, and can change which is lowest.", "r²SCAN can give a metal moments that are too large, or that the real one lacks, and can choose the wrong order."], "caution": "Some of these results are doubtful; see the notes after them.", "values": {"highest_mode_slope_cm-1_per_GPa": 4.8, "highest_mode_gruneisen_parameter": 1.42, "least_gruneisen_parameter_of_modes_from_50_cm-1": -0.11, "modes": [{"frequency_cm-1": 84, "symmetry": "T2u", "allowed_in": "neither Raman nor infrared", "gruneisen_parameter": 6.3, "slope_cm-1_per_GPa": 2.5, "kinetic_energy_and_motion": "In 99%"}, {"frequency_cm-1": 97, "symmetry": "Eu", "allowed_in": "neither Raman nor infrared", "gruneisen_parameter": 2.3, "slope_cm-1_per_GPa": 1.0, "kinetic_energy_and_motion": "In 73%, Ir 25%"}, {"frequency_cm-1": 100, "symmetry": "T1g", "allowed_in": "neither Raman nor infrared", "gruneisen_parameter": 3.9, "slope_cm-1_per_GPa": 1.8, "kinetic_energy_and_motion": "O 100%"}, {"frequency_cm-1": 109, "symmetry": "T1u", "allowed_in": "infrared", "gruneisen_parameter": 3.9, "slope_cm-1_per_GPa": 2.0, "kinetic_energy_and_motion": "In 58%, Ir 37%"}, {"frequency_cm-1": 141, "symmetry": "T1u", "allowed_in": "infrared", "gruneisen_parameter": 1.1, "slope_cm-1_per_GPa": 0.7, "kinetic_energy_and_motion": "In 85%"}, {"frequency_cm-1": 167, "symmetry": "T2u", "allowed_in": "neither Raman nor infrared", "gruneisen_parameter": 1.0, "slope_cm-1_per_GPa": 0.8, "kinetic_energy_and_motion": "Ir 92%"}, {"frequency_cm-1": 197, "symmetry": "Eu", "allowed_in": "neither Raman nor infrared", "gruneisen_parameter": 1.66, "slope_cm-1_per_GPa": 1.5, "kinetic_energy_and_motion": "Ir 59%, In 26%, O 15%"}, {"frequency_cm-1": 209, "symmetry": "T1u", "allowed_in": "infrared", "gruneisen_parameter": 1.65, "slope_cm-1_per_GPa": 1.6, "kinetic_energy_and_motion": "Ir 70%, O 15%"}, {"frequency_cm-1": 218, "symmetry": "A2u", "allowed_in": "neither Raman nor infrared", "gruneisen_parameter": 1.87, "slope_cm-1_per_GPa": 1.9, "kinetic_energy_and_motion": "Ir 80%, In 15%"}, {"frequency_cm-1": 225, "symmetry": "T2g", "allowed_in": "Raman", "gruneisen_parameter": 2.24, "slope_cm-1_per_GPa": 2.3, "kinetic_energy_and_motion": "O 100%"}, {"frequency_cm-1": 267, "symmetry": "A2u", "allowed_in": "neither Raman nor infrared", "gruneisen_parameter": 1.08, "slope_cm-1_per_GPa": 1.3, "kinetic_energy_and_motion": "In 82%, Ir 17%"}, {"frequency_cm-1": 298, "symmetry": "Eg", "allowed_in": "Raman", "gruneisen_parameter": 1.93, "slope_cm-1_per_GPa": 2.6, "kinetic_energy_and_motion": "O 100%"}, {"frequency_cm-1": 312, "symmetry": "T1u", "allowed_in": "infrared", "gruneisen_parameter": -0.11, "slope_cm-1_per_GPa": -0.2, "kinetic_energy_and_motion": "O 91%"}, {"frequency_cm-1": 319, "symmetry": "T2g", "allowed_in": "Raman", "gruneisen_parameter": 1.76, "slope_cm-1_per_GPa": 2.6, "kinetic_energy_and_motion": "O 100%"}, {"frequency_cm-1": 376, "symmetry": "T2u", "allowed_in": "neither Raman nor infrared", "gruneisen_parameter": 1.18, "slope_cm-1_per_GPa": 2.0, "kinetic_energy_and_motion": "O 96%"}, {"frequency_cm-1": 420, "symmetry": "T1u", "allowed_in": "infrared", "gruneisen_parameter": 1.68, "slope_cm-1_per_GPa": 3.2, "kinetic_energy_and_motion": "O 84%"}, {"frequency_cm-1": 441, "symmetry": "A2u", "allowed_in": "neither Raman nor infrared", "gruneisen_parameter": 0.44, "slope_cm-1_per_GPa": 0.9, "kinetic_energy_and_motion": "O 94%"}, {"frequency_cm-1": 486, "symmetry": "A1g", "allowed_in": "Raman", "gruneisen_parameter": 1.31, "slope_cm-1_per_GPa": 2.9, "kinetic_energy_and_motion": "O 100%"}, {"frequency_cm-1": 490, "symmetry": "T2g", "allowed_in": "Raman", "gruneisen_parameter": 1.68, "slope_cm-1_per_GPa": 3.8, "kinetic_energy_and_motion": "O 100%"}, {"frequency_cm-1": 503, "symmetry": "Eu", "allowed_in": "neither Raman nor infrared", "gruneisen_parameter": 1.01, "slope_cm-1_per_GPa": 2.4, "kinetic_energy_and_motion": "O 83%, Ir 16%; stretches Ir–O"}, {"frequency_cm-1": 525, "symmetry": "T1u", "allowed_in": "infrared", "gruneisen_parameter": 1.29, "slope_cm-1_per_GPa": 3.1, "kinetic_energy_and_motion": "O 90%"}, {"frequency_cm-1": 669, "symmetry": "T1u", "allowed_in": "infrared", "gruneisen_parameter": 1.48, "slope_cm-1_per_GPa": 4.6, "kinetic_energy_and_motion": "O 93%; stretches Ir–O"}, {"frequency_cm-1": 692, "symmetry": "T1g", "allowed_in": "neither Raman nor infrared", "gruneisen_parameter": 1.47, "slope_cm-1_per_GPa": 4.7, "kinetic_energy_and_motion": "O 100%; stretches Ir–O"}, {"frequency_cm-1": 711, "symmetry": "T2u", "allowed_in": "neither Raman nor infrared", "gruneisen_parameter": 1.49, "slope_cm-1_per_GPa": 4.9, "kinetic_energy_and_motion": "O 97%; stretches Ir–O"}, {"frequency_cm-1": 735, "symmetry": "T2g", "allowed_in": "Raman", "gruneisen_parameter": 1.42, "slope_cm-1_per_GPa": 4.8, "kinetic_energy_and_motion": "O 100%; stretches Ir–O"}], "bulk_modulus_GPa": 217}, "structure": {"origin_choice": 2, "cell": {"a": 10.007}, "sites": [["In", "16c", 0, 0, 0], ["Ir", "16d", 0.5, 0.5, 0.5], ["O", "8a", 0.125, 0.125, 0.125], ["O", "48f", 0.4117, 0.125, 0.125]], "relaxed_in": "r²SCAN", "starting_structure": "a calculated one from the Alexandria database"}, "ground_state": {"method": "r²SCAN", "program": "dft", "energy_above_hull_meV_per_atom": 42, "magnetic_order": "ferromagnetic"}, "notes_on_the_results": {"notes": ["If it's really a metal, free electrons largely hide the infrared lines.", "A separate calculation of its harmonic spectrum, by frozen waves, found no imaginary mode at its own wavevectors.", "The remaining notes are on the crystal's structure and ground state.", "The Ir ions lie on a symmetry axis and, by a rough count from the net moment, may have their d level partly filled. Uniform strains that split it led to no clearly lower state, but no run started from a Jahn–Teller distortion that alternates from ion to ion. So r²SCAN could have missed a gap that needs such a distortion, or an order of the orbitals or charges."]}, "run_times": {"this_property": ["r²SCAN relaxation in a fixed cell, 3 runs (22 atoms, 7×7×7 k-mesh, spin-polarised): from 12 s (1 step) to 26 s (3 steps) on 16 vCPUs (AMD EPYC), summing to 54 s.", "r²SCAN finite-difference Γ-point phonons with their ground state, 3 runs (22 atoms, 7×7×7 k-mesh, spin-polarised): 5.4 to 12 min each on 16 vCPUs, summing to 29 min.", "Together these used 7.9 vCPU-hours."]}}